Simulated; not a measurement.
{"formula": "ZnMn3O7", "space_group": "R-3", "property": "refractive index and optical absorption", "method": {"name": "r²SCAN+U+rVV10 by independent particles, moved to HSE06's gap, without excitons, local fields, phonons or spin–orbit coupling", "program": "dft", "known_error": "We have no test on magnets, and in our tests on 54 other crystals with direct gaps over 1.2 eV, it missed the refractive index measured below the gap by 3% on average."}, "notes": ["In a magnet one shift for all transitions is crude, and those within an ion's own shell, which colour many such crystals, are missing.", "The onsets share the error of HSE06's gap. In our tests on 44 magnetic insulators of 3d metals, HSE06 missed the measured gap, mostly an edge of absorption, by 0.7 eV on average, and was usually too wide.", "Coordinates of k are in the reciprocal axes of the conventional cell.", "The remaining notes are on the crystal's structure and ground state.", "A crystal with this formula and space group has been made, but this one began from another, predicted structure, and needn't have the same arrangement of atoms.", "In our tests on oxides, the gap in r²SCAN with a U missed measured ones by 0.5 eV on average, and was about as often too wide as too narrow.", "r²SCAN+U+rVV10 can choose the wrong magnetic order, or give one to a crystal that really has none."], "caution": "The crystal's structure or ground state is in some doubt; see the notes after the results.", "values": {"refractive_index_at_long_wavelengths": 2.37, "electronic_permittivity": 5.6, "refractive_index_at_589_nm": 2.49, "refractive_index_at_589_nm_by_polarisation": {"across c": 2.6, "along c": 2.24}, "birefringence_at_long_wavelengths": 0.315, "birefringence_at_589_nm": 0.362, "abbe_number": 15, "onset_of_direct_absorption_at_1_per_μm_eV": 3.54, "onset_above_band_gap_eV": 0.15, "onset_of_direct_absorption_at_10_per_μm_eV": 3.84, "direct_absorption_at_589_nm_per_μm": 0, "efficiency_of_an_ideal_solar_cell_0.5_μm_thick_by_direct_absorption_percent": 1.1}, "structure": {"cell": {"a": 7.547, "c": 14.066}, "sites": [["Zn", "6c", 0, 0, 0.1266], ["Mn", "18f", 0.0493, 0.2443, 0.6647], ["O", "6c", 0, 0, 0.2646], ["O", "18f", 0.0448, 0.2386, 0.4017], ["O", "18f", 0.0542, 0.2594, 0.9268]], "relaxed_in": "r²SCAN+U+rVV10 (U = 1.7 eV on Mn)", "starting_structure": "a calculated one from the Materials Project"}, "ground_state": {"method": "r²SCAN+U+rVV10", "program": "dft", "energy_above_hull_meV_per_atom": 31, "magnetic_order": "ferromagnetic"}, "notes_on_the_results": {"notes": ["Every transition is moved up by 1.30 eV, which makes the least direct gap 3.49 eV, as in HSE06. The band gap in HSE06 is 3.40 eV, and without phonons nothing is absorbed between the two.", "The transition across r²SCAN+U+rVV10's least direct gap, at a point near k = (0.33, 0.1, 0.06), is weak: its Kane energy 2|p|²/m is 0.03 eV, as a mean over polarisations (0.04 across c and 0.00 along c). The first transition at that point whose mean Kane energy is 1 eV or more lies 1.33 eV higher.", "The polarisations' onsets lie close together: their spread, from where one reaches 1 per μm to where all do, is 0.05 eV.", "Up to 10 eV, the mean ε₂, smoothed by 0.1 eV, has a peak of 9.7 at 5.6 eV.", "The remaining notes are on the crystal's structure and ground state.", "The crystal's relaxation moved far from the starting structure.", "The crystal's strongest bonds, judged by their lengths, formed layers before its relaxation, and now form a three-dimensional network."]}, "run_times": {"this_property": ["HSE06 single point with band energies (22 atoms, 50 k-points, bands at 4 k-points, spin-polarised): 96 s on 16 vCPUs (Intel Xeon).", "r²SCAN+U+rVV10 single point with independent-particle optics (22 atoms, 162 k-points, 194 bands, k·p interpolation between the k-points, spin-polarised): 46 s on 16 vCPUs (Intel Xeon).", "r²SCAN+U+rVV10 single point with independent-particle optics (22 atoms, 162 k-points, 1 k-point for the optics, 60 empty bands, spin-polarised): 35 s on 16 vCPUs (AMD EPYC).", "Together these used 47 vCPU-minutes."]}}